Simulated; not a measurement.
{"what": "The least recoil energy that knocks HfCl₂ off a surface, as in sputtering and in the ion step of plasma atomic layer etching", "surface": "amorphous HfO₂ with 6.7 OH per nm², then modified (OH replaced by Cl: 4 in the cell, or 3.3 per nm²)", "kick": "It's given to the group HfCl₂, led by its Hf, with ligands that it shared with its neighbours, along the outward normal. All its atoms get the same velocity, whereas a real collision usually hits one. Of a recoil of the Hf alone, only 72% would be the motion of the group as a whole, so its threshold could be quite different.", "series": "Other records change the material, its ending, the modifier, its coverage, the kicked atoms or the angle.", "method": "Born–Oppenheimer molecular dynamics in plane-wave PAW DFT, with r²SCAN in VASP, a cutoff of 400 eV and no dipole correction. It has Γ alone, Gaussian smearing of 0.08 eV, whose free energy it follows, and the PAW files Cl, H, Hf_pv and O.", "search": "The kicked atoms are given one common velocity, and the rest start still, at 0 K. Velocity Verlet moves them on VASP's forces, with no thermostat and a time step that keeps each move under about 0.1 Å. As bonds stretch, the electrons are solved again from spin-polarised starts, and a lower state is taken. A trial near the threshold then goes back to about where that state became the lower. The energy that it still gains is added to the outward motion of the kicked atoms and their ligands. A trial ends once the leading atom has turned back, or has come clear, with whatever it carries, by 2.5 Å more than the covalent radii's sum and at least 4 Å, or by 0.8 Å less once it's over the whole slab and pulled by under 0.2 eV/Å. One that does neither in 1.6 ps or 700 steps, or that nears the slab's next image, counts as not leaving. One that is clear counts as leaving if it has energy to spare. That is its kinetic energy along the normal, less the binding that remains and the numerical drift of the total energy, of which a hot molecule, or one with atoms that weren't kicked, is charged only its rise's share. The binding comes from the slab and the fragment calculated apart, each neutral and as it stands. Kicks are tried until one that takes it off and one that doesn't lie within 6%. That assumes that a stronger kick never does less, which can fail where the atom runs into others or can take them with it. Where that seemed likely, a weaker kick was tried too.", "limits": "This is one site and one direction, and counts only the first flight. What leaves is taken to be neutral, and the electrons stay in their lowest state that was found. Their total spin is free to change, which a real flight may be too quick for, and would then cost more. There are no vibrations, which would spread the threshold, and no spin–orbit coupling, which would lower it for a heavy open-shell atom. It isn't the ion energy at which sputtering begins, since an ion passes on only part of its energy, and that has to be turned outwards.", "check_against_measurements": "Three thresholds in r²SCAN were checked against electron-beam damage. A threshold's largest part is the energy to free an atom, which was checked by 24 elements' cohesive energies, without zero-point or spin–orbit terms. In r²SCAN those are a mean of 0.36 eV (6%) off, and the differences between elements 0.51 eV (25%), of which 94% have the right sign. The three thresholds meet the marks that were set beforehand, and those differences miss theirs, of 20%. Neither check has a surface of this sort, so it's unchecked.", "slab": "Hf₂₈Cl₄H₁₀O₅₉, over 119 Å². The slab was cut from a glass that the learned potential PET-MAD-S 1.6 quenched from the melt, and that r²SCAN+rVV10 relaxed to zero stress. Its lower part is held, and carries three split water molecules. That potential placed the water, and annealed the slab, and r²SCAN+rVV10 then chose among several forms. Of the surface before its modification: This is one patch of 1.2 nm² of one glass, whose sites differ from each other and from other patches'. The modified layer is the lowest, in r²SCAN+rVV10 in our DFT code, of those that learned potentials proposed after 5,246 trial structures. A plasma leaves a layer that is less ordered, and often thicker. Its lattice is r²SCAN+rVV10's, from our DFT code. Its free atoms were relaxed in r²SCAN in VASP, to a largest force of 0.04 eV/Å.", "threshold_in_r²SCAN": {"eV": 18.7, "between_eV": [18.18, 19.18], "found": "as the middle of those two kicks, to within 2.7%", "the_Hf_leaves_just_above_it_as": "HfCl₂(OH)₂"}, "the_kicked_atoms": {"about": "In r²SCAN, before the kick. Bonds are judged by distance, up to 1.25 times the covalent radii's sum, but none is counted between a compound's cations, and only one for an H on a non-metal. Bader's charges scatter by about 0.1 e between like atoms.", "kicked_mass_Da": 249.4, "depth_of_the_Hf_under_the_highest_atom_Å": 3.39, "bonds_to_the_rest_Å": {"Hf–O": [1.94, 1.99, 2.08, 2.13, 2.37], "Cl–Hf": [2.46, 2.7]}, "bonds_within_the_group_Å": {"Hf–Cl": [2.64, 2.92]}, "in_the_way": "Going straight, a kicked Hf would pass 1.88 Å from O 90. They're 2.14 Å apart at rest, and their covalent radii sum to 2.41. That atom is carried off too.", "Bader_charges_e": {"the_kicked_Hf": 2.58, "the_whole_group": 1.18, "mean_of_the_atoms_that_hold_it": {"Hf": 2.58, "O": -1.32}}, "the_slab's_gap_on_these_k_points_eV": 4.26}, "frozen_removal_energy": {"about": "The energy to take the kicked atoms far away with every atom frozen, theirs and the slab's, as single points on the r²SCAN structure. The slab and the free atoms are each neutral, and each the lowest that a few starting spins led to. The other methods start from r²SCAN's electronic states, and only rVV10 has long-range dispersion. Nothing relaxes, so it's more than a desorption energy.", "eV": {"r²SCAN": 20.48, "r²SCAN+rVV10": 21.04, "PBEsol": 20.2, "RPBE": 17.59, "HSE06": 20.4}, "the_methods": "agree that it costs energy", "spread_eV": 3.45, "spread_%_of_r²SCAN's": 16.9, "moments_in_r²SCAN_μB": {"free HfCl₂": 0, "the slab that is left": 2.0}}, "trials_in_r²SCAN": [{"kick_eV": 18.18, "outcome": "the Hf turned back", "after_fs": 288, "steps_calculated": 203, "highest_rise_of_the_group's_centre_Å": 3.96, "drift_of_the_total_energy_%_of_the_kick": 3.2}, {"kick_eV": 19.18, "outcome": "HfCl₂(OH)₂ leaves", "after_fs": 554, "steps_calculated": 450, "highest_rise_of_the_group's_centre_Å": 5.72, "binding_that_remains_eV": 0.02, "spare_eV": 0.25, "drift_of_the_total_energy_%_of_the_kick": 6.3}, {"kick_eV": 20.24, "outcome": "HfCl₂(OH)₂ leaves", "after_fs": 346, "steps_calculated": 260, "highest_rise_of_the_group's_centre_Å": 5.84, "binding_that_remains_eV": 0.05, "spare_eV": 1.22, "drift_of_the_total_energy_%_of_the_kick": 4.1}, {"kick_eV": 22.77, "outcome": "HfCl₂(OH)₂ leaves", "after_fs": 286, "steps_calculated": 211, "highest_rise_of_the_group's_centre_Å": 6.17, "kinetic_energy_along_the_normal_eV": 3.22, "binding_that_remains_eV": 0.15, "spare_eV": 2.87, "drift_of_the_total_energy_%_of_the_kick": 2.9}, {"kick_eV": 28.97, "outcome": "HfCl₂(OH)₂ leaves", "after_fs": 246, "steps_calculated": 184, "highest_rise_of_the_group's_centre_Å": 7.2, "kinetic_energy_along_the_normal_eV": 8.18, "binding_that_remains_eV": 0.11, "spare_eV": 7.78, "drift_of_the_total_energy_%_of_the_kick": 2.3}], "the_slowest_flight_that_left": {"about": "In r²SCAN, after the kick of 19.18 eV. The rise, the kinetic energy and the pull are along the normal, for the centre of mass of the kicked atoms with any ligands that hung on them, less any that have broken away. Their moment is that within the PAW spheres, which hold only part of it.", "columns": ["fs", "rise_Å", "kinetic_energy_eV", "the_cell's_potential_energy_eV", "pull_back_eV_per_Å", "moment_μB"], "rows": [[14.8, 0.55, 16.04, 2.75, 8.59, 0.0], [29.8, 1.04, 11.89, 5.77, 7.76, 0.0], [46.3, 1.51, 8.87, 7.8, 5.02, 0.0], [67.3, 2.02, 7.12, 9.27, 1.93, 0.0], [88.3, 2.5, 6.43, 9.86, 1.74, 0.0], [112.3, 3.01, 4.84, 10.5, 4.69, 0.0], [142.3, 3.5, 2.5, 12.26, 2.95, 0.0], [184.3, 4.01, 1.21, 12.42, 3.49, 0.0], [246.81, 4.51, 0.51, 13.22, 1.96, 0.0], [370.31, 5.0, 0.14, 12.35, 0.28, 0.0], [503.22, 5.5, 0.25, 13.14, 0.0, 0.0]], "hardest_pull_eV_per_Å": 8.75, "at_a_rise_of_Å": 0.66, "as_HfCl₂(OH)₂_comes_clear": {"angle_from_the_normal_deg": 49, "kinetic_energy_of_its_sideways_motion_eV": 0.57, "kinetic_energy_of_its_rotation_and_vibration_eV": 2.89, "kinetic_energy_of_the_slab_eV": 3.4, "largest_move_of_an_atom_of_the_slab_Å": 3.81}}, "tests_of_the_method": {"The frozen removal energy in r²SCAN on a shifted 2×2 mesh": {"eV": 20.48, "difference_eV": 0.0, "difference_%": 0.0}}, "structure": {"about": "In Å, with atoms counted from 0.", "cell": [[11.045, 0.0, 0.0], [-0.301, 10.819, 0.0], [0.0, 0.0, 27.3]], "symbols": ["O", "O", "O", "Hf", "Hf", "O", "O", "O", "Hf", "O", "Hf", "Hf", "O", "O", "O", "O", "O", "Hf", "O", "Hf", "Hf", "O", "O", "O", "O", "O", "O", "Hf", "O", "O", "Hf", "O", "Hf", "Hf", "O", "Hf", "O", "O", "O", "Hf", "O", "H", "H", "O", "H", "H", "O", "H", "H", "O", "Hf", "O", "O", "O", "O", "O", "Hf", "Hf", "O", "O", "Hf", "O", "O", "Hf", "O", "O", "O", "O", "Hf", "O", "Hf", "O", "Hf", "O", "O", "O", "O", "Hf", "Hf", "Hf", "Hf", "O", "O", "O", "Hf", "O", "O", "Hf", "O", "Cl", "O", "O", "O", "O", "H", "H", "H", "Cl", "Cl", "Cl", "H"], "positions": [[4.261, 1.958, 4.916], [9.528, 8.735, 4.066], [10.165, 4.413, 4.75], [1.026, 4.792, 4.981], [-0.088, 9.996, 4.558], [4.146, 7.474, 2.655], [6.901, 8.256, 4.61], [1.971, 3.436, 3.627], [3.057, 7.979, 4.209], [5.046, 4.194, 6.951], [2.333, 1.742, 4.914], [5.618, 2.347, 6.356], [9.872, 0.572, 5.287], [7.57, 2.533, 5.751], [1.544, 9.102, 3.87], [0.983, 5.385, 6.872], [2.018, 6.307, 4.3], [8.725, 8.243, 5.782], [9.403, 6.454, 6.39], [8.717, 4.309, 6.109], [5.617, 9.168, 6.042], [10.53, 9.066, 6.431], [4.279, 2.08, 8.061], [5.564, 0.263, 6.567], [1.72, 0.124, 5.932], [3.958, 7.954, 6.117], [6.887, 7.56, 6.973], [8.797, 1.012, 6.78], [7.66, 9.826, 6.836], [9.74, 2.813, 7.216], [-0.152, 6.857, 7.828], [7.726, 4.499, 7.956], [0.732, 10.249, 7.7], [0.517, 3.438, 7.92], [1.548, 3.061, 6.13], [6.206, 5.764, 7.69], [1.466, 8.172, 7.661], [6.846, 1.814, 8.203], [5.192, 9.052, 8.168], [3.387, 7.977, 8.179], [6.962, 5.309, 5.578], [6.879, 6.044, 4.958], [6.892, 8.544, 3.691], [1.034, 0.885, 3.479], [0.503, 1.544, 3.021], [2.618, 3.776, 3.006], [4.565, 9.685, 4.312], [4.377, 10.627, 4.22], [3.936, 6.808, 2.0], [4.172, 6.153, 8.348], [4.034, 3.969, 8.833], [9.362, 8.091, 8.776], [9.952, 0.177, 8.269], [10.297, 5.084, 8.631], [5.813, 4.35, 9.604], [2.808, 10.218, 8.564], [5.185, 0.342, 8.65], [7.336, 8.7, 8.736], [0.968, 1.467, 8.311], [3.819, 2.811, 10.613], [7.43, 3.176, 9.574], [-0.044, 3.142, 10.086], [0.394, 6.922, 9.957], [4.455, 5.165, 12.935], [6.747, 6.86, 9.403], [0.444, 9.84, 9.721], [4.463, 0.206, 10.588], [6.687, 10.446, 9.527], [10.771, 1.057, 9.986], [8.314, 4.69, 10.805], [10.318, 5.118, 10.609], [8.84, 1.753, 10.267], [2.312, 10.163, 10.622], [2.059, 4.051, 9.188], [6.495, 1.883, 10.99], [7.872, 8.637, 10.866], [2.975, 8.157, 10.222], [10.046, 8.551, 10.673], [7.468, 6.538, 11.214], [7.893, 0.224, 11.147], [4.751, 1.755, 11.945], [1.667, 1.153, 10.882], [9.559, 10.466, 11.288], [0.942, 5.058, 11.71], [1.847, 3.221, 11.163], [9.479, 6.797, 11.614], [3.479, 5.354, 11.191], [2.06, 6.739, 11.339], [6.081, 6.161, 12.511], [11.137, 2.515, 12.964], [5.632, 3.416, 12.956], [11.985, 8.613, 11.957], [3.021, 6.831, 13.154], [3.145, 3.189, 12.934], [2.691, 2.975, 13.765], [6.591, 3.505, 12.884], [11.95, 8.921, 12.874], [6.724, 0.078, 13.302], [3.297, -0.076, 13.173], [4.214, 5.187, 15.331], [2.912, 7.225, 14.026]], "held_atoms": [0, 1, 2, 3, 4, 5, 6, 7, 8, 9, 10, 11, 12, 13, 14, 15, 16, 17, 18, 19, 20, 21, 22, 23, 24, 25, 26, 27, 28, 29, 30, 31, 32, 33, 34, 35, 36, 37, 38, 39, 40, 41, 42, 43, 44, 45, 46, 47, 48], "kicked_atoms": [80, 98, 97], "direction_of_the_kick": [0, 0, 1], "moves_of_over_0.2_Å_by_the_end_of_the_trial_at_19.18_eV": {"O 52": [0.18, 0.17, -0.14], "O 54": [0.03, 0.2, 0.13], "Hf 57": [0.01, 0.23, 0.03], "O 58": [0.14, 0.16, 0.08], "Hf 63": [0.14, 0.99, -0.04], "O 64": [-0.09, 0.24, -0.06], "O 66": [0.07, -0.31, -0.06], "O 69": [0.14, 0.16, -0.18], "O 71": [0.11, 0.09, -0.26], "Hf 72": [0.07, 0.2, -0.22], "O 73": [0.11, 0.18, 0.13], "O 74": [0.61, 0.13, 0.56], "O 75": [0.01, 0.22, 0.05], "O 76": [-0.24, 0.16, -0.09], "Hf 78": [0.16, 0.21, -0.24], "Hf 79": [0.09, 0.24, 0.1], "Hf 80": [1.99, 1.81, 6.39], "O 81": [-0.09, 0.06, 0.31], "O 82": [0.11, 0.11, 0.17], "O 83": [0.35, 0.01, -0.1], "Hf 84": [0.32, 0.02, -0.08], "O 85": [0.16, 0.11, -0.06], "O 86": [0.33, 0.67, -0.01], "O 88": [0.39, 0.29, 0.1], "Cl 89": [3.7, 0.85, 0.31], "O 90": [2.02, -1.58, 5.35], "O 92": [-0.07, 0.7, -0.03], "O 93": [4.45, 0.57, 7.16], "H 94": [5.65, 0.18, 6.48], "H 95": [1.92, -1.26, 5.17], "Cl 97": [1.39, 4.83, 3.41], "Cl 98": [1.26, 4.1, 4.61], "Cl 99": [0.36, 1.66, -0.02], "H 100": [-0.08, 0.44, 0.05]}}, "run_times": ["r²SCAN relaxation in VASP (101 atoms): 670 s on 32 vCPUs (AMD EPYC).", "single point in VASP (r²SCAN), 8 runs (94 to 101 atoms): 161 to 729 s each on 32 vCPUs (AMD EPYC, Intel Xeon).", "single points of a free atom or molecule in VASP, in several spin states (r²SCAN), 5 runs (3 to 7 atoms): 168 to 267 s each on 16 vCPUs (AMD EPYC, Intel Xeon).", "a leg of a r²SCAN trajectory in VASP, 16 runs (101 atoms): 805 to 4,921 s each on 32 vCPUs (AMD EPYC, Intel Xeon).", "single points in VASP (r²SCAN, r²SCAN+rVV10, PBEsol, RPBE), 2 runs (98 to 101 atoms): 111 to 904 s each on 32 vCPUs (AMD EPYC).", "single points of a free atom or molecule in VASP, in several spin states (r²SCAN, r²SCAN+rVV10, PBEsol, RPBE) (3 atoms): 502 s on 16 vCPUs (AMD EPYC).", "r²SCAN single point in VASP, with Bader's charges by critic2 (101 atoms): 164 s on 32 vCPUs (Intel Xeon).", "single points in VASP (r²SCAN, HSE06), 2 runs (98 to 101 atoms): 708 to 1,889 s each on 32 vCPUs (AMD EPYC, Intel Xeon).", "single points of a free atom or molecule in VASP, in several spin states (r²SCAN, HSE06) (3 atoms): 639 s on 16 vCPUs (AMD EPYC)."]}